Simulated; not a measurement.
{"formula": "LiInSn", "space_group": "F-43m", "property": "Seebeck coefficient against doping and temperature", "of": {"carriers": "electrons"}, "method": {"name": "Boltzmann equation at a constant relaxation time, on HSE06's bands with spin–orbit coupling, as our own script fitted them to its levels and r²SCAN's", "program": "The DFT code and BoltzTraP2 26.3.1", "known_error": "In our tests on five undoped semimetals at 300 K, it had the wrong sign in two, and missed the measured coefficients by 8 to 79 μV/K, while it gave another, Fe₂VAl, a false gap of about 1 eV. In later tests with the DFT code on ScAs and WSi₂, whose bands overlap by over 1 eV, it had the right signs, and missed their small coefficients by up to 7 μV/K. Our only test on a doped crystal whose bands overlap by over 0.1 eV in r²SCAN was Cu₃SbSe₄, which is really a semiconductor, and there it missed measured coefficients by up to 370 μV/K."}, "notes": ["BoltzTraP2 interpolated the bands from 553 k-points that symmetry leaves distinct, and misses further points near the edges by about 1 meV.", "Each mass is that of one parabolic band with as many electrons and the same conductivity or Seebeck coefficient. Those are of the electrons alone, and count the undoped crystal's own among them.", "While one sign of carrier conducts, the coefficient depends on how the relaxation time changes with energy, and not on its length. The second set of values has scattering in proportion to the density of states, which in doped crystals missed measurements by more, nearly always falling short, and sometimes had the wrong sign. Among undoped semimetals it had the measured sign in CoSi, NbP, NbAs, TaAs and ScAs, but on r²SCAN's bands not in Fe₂VAl.", "Doping only moves the Fermi level in the static crystal's bands, which is crude at 10²¹ per cm³. Phonon drag and polarons are left out, and whether the crystal can be so doped or so heated isn't calculated.", "The remaining notes are on the crystal's structure and ground state.", "A real form can lie above another if it is made at high pressure or temperature. DFT can also misrank two forms, as r²SCAN puts rutile above anatase, and hcp Co above bcc."], "caution": "Some of these results are doubtful; see the notes after them.", "structure": {"cell": {"a": 6.713}, "sites": [["Li", "4a", 0, 0, 0], ["In", "4c", 0.25, 0.25, 0.25], ["Sn", "4b", 0.5, 0.5, 0.5]], "relaxed_in": "r²SCAN", "starting_structure": "a measured one from the Crystallography Open Database"}, "values": {"net_doping_per_cm3": [1e+18, 1e+19, 1e+20, 1e+21], "seebeck_coefficient_microvolt_per_K": {"300 K": [-39, -42, -46, -32], "600 K": [-49, -54, -80, -65], "900 K": [-49, -54, -92, -96]}, "seebeck_coefficient_with_scattering_by_density_of_states_microvolt_per_K": {"300 K": [-27, -29, -30, 2], "600 K": [-22, -24, -30, 11], "900 K": [-6, -8, -17, 11]}, "conductivity_over_relaxation_time_1e18_per_ohm_m_s": {"300 K": [18, 19, 31, 130], "600 K": [22, 23, 32, 130], "900 K": [29, 29, 36, 130]}, "undoped_seebeck_coefficient_microvolt_per_K": {"300 K": -39, "600 K": -48, "900 K": -48}, "undoped_seebeck_coefficient_with_scattering_by_density_of_states_microvolt_per_K": {"300 K": -27, "600 K": -21, "900 K": -6}, "undoped_conductivity_over_relaxation_time_1e18_per_ohm_m_s": {"300 K": 18, "600 K": 22, "900 K": 29}, "undoped_carriers_of_each_sign_per_cm3": {"300 K": 4.2e+19, "600 K": 5.6e+19, "900 K": 8.1e+19}, "fermi_level_above_the_conduction_band_bottom_eV": {"300 K": [0.09, 0.1, 0.17, 0.44], "600 K": [0.08, 0.09, 0.16, 0.43], "900 K": [0.07, 0.08, 0.14, 0.4]}, "conductivity_mass_in_electron_masses": {"300 K": [0.1, 0.1, 0.11, 0.21], "600 K": [0.11, 0.11, 0.12, 0.22], "900 K": [0.13, 0.14, 0.14, 0.23]}, "seebeck_mass_in_electron_masses": {"300 K": [0.45, 0.45, 0.47, 1.1], "600 K": [0.49, 0.49, 0.53, 1.1], "900 K": [0.6, 0.6, 0.65, 1.2]}, "highest_power_factor_over_relaxation_time_1e10_W_per_m_K2_s": {"300 K": 14, "600 K": 55, "900 K": 120}, "doping_at_that_power_factor_per_cm3": {"300 K": 1e+21, "600 K": 1e+21, "900 K": 1e+21}, "seebeck_coefficient_at_that_power_factor_microvolt_per_K": {"300 K": -32, "600 K": -65, "900 K": -96}, "with_a_coefficient_of_at_least_100_microvolt_per_K": {"highest_power_factor_over_relaxation_time_1e10_W_per_m_K2_s": {"900 K": 110}, "doping_at_that_power_factor_per_cm3": {"900 K": 8e+20}, "seebeck_coefficient_at_that_power_factor_microvolt_per_K": {"900 K": -100}}, "overlap_of_these_bands_eV": 0.26}, "ground_state": {"method": "r²SCAN", "program": "dft", "energy_above_hull_meV_per_atom": 36, "magnetic_order": "none"}, "notes_on_the_results": {"notes": ["The bands are r²SCAN's, corrected by a fit to HSE06's own levels at 58 k-points. Near the edges the fit misses a point that is left out of it by about 3 meV, on average.", "The bands have an overlap of 0.26 eV, against an overlap of 0.37 eV in r²SCAN with spin–orbit coupling. A narrow gap or an overlap can change much with the method, and these results with it.", "Within 0.3 eV of their bottom, the conduction bands have minima at L (4 valleys), at Γ (one valley, 0.26 eV higher) and at X (3 valleys, 0.30 eV higher). Valleys with a barrier of under 15 meV between them count as one.", "If the real crystal has a gap, even HSE06 may leave it too narrow or closed, since the structure was relaxed without one, which can move the bonds that set it.", "The undoped crystal's own electrons and holes change the coefficient by 10 μV/K or more up to 10²⁰ per cm³ at 300 K, up to 10²⁰ at 600 K and up to 10²⁰ at 900 K, and the second set's often at heavier doping and lower temperature too. Those values hang on the overlap, and on giving electrons and holes the same relaxation time.", "The undoped values hang on the overlap, and the coefficient above all on the assumption that electrons and holes have the same relaxation time.", "The highest power factor is sought among the dopings of 10¹⁷ to 10²¹ per cm³ that give the coefficient the carriers' own sign, and leave the Fermi level within 0.5 eV of the overlap. At 300, 600 and 900 K it is still rising at one of those limits. At 300, 600 and 900 K its coefficient is under 100 μV/K in size, so the carriers' own conduction of heat would leave a poor thermoelectric.", "The remaining notes are on the crystal's structure and ground state.", "The crystal lies 36 meV per atom above another structure of this formula, one from the Materials Project in space group F-43m too but with its atoms arranged differently.", "The ground state's bands, in r²SCAN, touch or overlap only slightly, and that functional can close a real gap."]}, "run_times": {"this_property": ["r²SCAN+SOC single point with band energies, 5 runs (3 atoms, 9×9×9 k-mesh): from 10 s (bands at 29 k-points) to 15 s (bands at 127 k-points) on 4 vCPUs, summing to 63 s.", "r²SCAN+SOC single point with band energies, 2 runs (3 atoms, 9×9×9 k-mesh): 9 s (bands at 246 k-points) and 12 s (bands at 225 k-points) on 16 vCPUs (AMD EPYC).", "Gaussian-process model of a hybrid's correction to the bands, 3 runs: 2 s each on 4 vCPUs (AMD EPYC), summing to 6 s.", "HSE06+SOC single point with band energies, 2 runs (3 atoms, 5×5×5 k-mesh, light settings): 28 s (bands at 20 k-points) and 39 s (bands at 28 k-points) on 16 vCPUs (AMD EPYC).", "BoltzTraP2, band interpolation and Boltzmann transport (3 atoms, 10 bands, 553 irreducible k-points): 29 s on 4 vCPUs (AMD EPYC).", "BoltzTraP2, band interpolation and search for valleys (3 atoms, 10 bands, 553 irreducible k-points): 31 s on 4 vCPUs (AMD EPYC).", "Together these used 32 vCPU-minutes."]}}